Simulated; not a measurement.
{"formula": "Gd2TeO6", "space_group": "P2_12_12_1", "property": "magnetic ordering temperature, exchange couplings and magnons", "method": {"name": "r²SCAN fit to collinear orders' energies, with a classical Monte Carlo", "program": "The DFT code and UppASD 6.0.2", "known_error": "Our tests had too few crystals with such spins to give its error."}, "notes": ["These values belong to the calculated collinear order, which may well not be the real one, and another order would have others.", "The couplings are from the energies of collinear orders, with the relaxed crystal held. 24 runs were made, in cells of up to 72 atoms. The k-meshes have 16 to 27 points.", "The model leaves out anisotropy, which can hold a collinear order against a small gain.", "The Curie–Weiss temperature is much rougher than an ordering temperature, and can have the wrong sign where couplings compete.", "A coupling's neighbours are the number of such pairs that an atom of its first site has, on average.", "With the same couplings, quantum spins S would have mean-field and Curie–Weiss temperatures (S + 1)/S times as large as these classical ones.", "The model leaves out the spins' dipolar energy, which matters where they order at a few kelvin.", "An element's sites are numbered as they come in the structure.", "The values leave out spin–orbit coupling.", "The remaining notes are on the crystal's structure and ground state.", "The gap in r²SCAN is typically 20 to 30% too narrow, by our tests.", "r²SCAN can choose the wrong magnetic order, or give one to a crystal that really has none."], "caution": "Some of these results are doubtful; see the notes after them.", "structure": {"cell": {"a": 5.333, "b": 9.181, "c": 10.048}, "sites": [["Gd", "4a", 0.0225, 0.104, 0.0388], ["Gd", "4a", 0.0363, 0.2172, 0.6358], ["Te", "4a", 0.0401, 0.4952, 0.1467], ["O", "4a", 0.0798, 0.8474, 0.4726], ["O", "4a", 0.1663, 0.9474, 0.2056], ["O", "4a", 0.1845, 0.639, 0.2601], ["O", "4a", 0.1863, 0.6392, 0.6783], ["O", "4a", 0.2273, 0.113, 0.431], ["O", "4a", 0.2448, 0.5852, 0.0071]], "relaxed_in": "r²SCAN", "starting_structure": "a measured one from the Crystallography Open Database"}, "values": {"neel_temperature_K": null, "mean_field_temperature_K": null, "curie_weiss_temperature_K": -3.0, "model_keeps_the_order": false, "magnon_bandwidth_meV": null, "mean_spins_with_what_they_induce_μB": {"Gd1": 7.0, "Gd2": 7.0}, "chief_couplings": [{"pair": "Gd1–Gd1", "distance_Å": 3.86, "neighbours": 2, "spins": "opposed", "J_meV": -0.13}, {"pair": "Gd1–Gd1", "distance_Å": 6.11, "neighbours": 2, "spins": "parallel", "J_meV": -0.03}, {"pair": "Gd2–Gd2", "distance_Å": 3.86, "neighbours": 2, "spins": "opposed", "J_meV": -0.15}, {"pair": "Gd1–Gd2", "distance_Å": 3.9, "neighbours": 1, "spins": "opposed", "J_meV": -0.16}, {"pair": "Gd1–Gd2", "distance_Å": 3.97, "neighbours": 1, "spins": "parallel", "J_meV": -0.12}, {"pair": "Gd1–Gd2", "distance_Å": 4.18, "neighbours": 1, "spins": "opposed", "J_meV": -0.08}, {"pair": "Gd1–Gd2", "distance_Å": 4.3, "neighbours": 1, "spins": "opposed", "J_meV": -0.06}, {"pair": "Gd1–Gd2", "distance_Å": 4.48, "neighbours": 1, "spins": "parallel", "J_meV": 0.01}, {"pair": "Gd1–Gd2", "distance_Å": 5.9, "neighbours": 1, "spins": "parallel", "J_meV": -0.01}, {"pair": "Gd1–Gd2", "distance_Å": 6.09, "neighbours": 1, "spins": "opposed", "J_meV": -0.03}]}, "ground_state": {"method": "r²SCAN", "program": "dft", "energy_above_hull_meV_per_atom": 0, "magnetic_order": "antiferromagnetic", "kind_of_order_is_decided_in_this_method": false}, "notes_on_the_results": {"notes": ["They are fitted to E = −Σ J e·e over pairs of unit vectors, so a positive J favours parallel spins. There are 16 couplings, out to 6.3 Å, which take in those of longer bonds. Of the couplings, 6 are too small to tell from none, and taken as none. The fit misses the energies by 0.01 meV per spin, where those energies span 0.62 meV per spin.", "All of one atom's couplings add up to: Gd1 +0.41, Gd2 +0.52 meV. In such a sum each counts as positive where it favours this order. In the model, parallel spins lie 0.61 meV per spin above this order, with the structure held.", "Cooled in UppASD, the model ends in a spiral or canted state, 0.01 meV per spin below this order. That gain is 5.3% of the cooled state's energy. In that state the Gd2–Gd2 pairs at 3.86 Å that are opposed in this order have a mean cosine of −0.69, and the Gd1–Gd2 pairs at 3.97 Å that are parallel in this order have a mean cosine of +0.01.", "In a classical Monte Carlo (UppASD) the cooled state orders at 0.91 K, against 1.9 K in mean field. Since that state isn't the collinear order that was calculated, neither of its temperatures is given as a value.", "The remaining notes are on the crystal's structure and ground state.", "The magnetic order is undecided, since the lowest states are too close to rank with confidence."]}, "run_times": {"this_property": ["r²SCAN single point, 24 runs (spin-polarised): from 21 s (36 atoms, 24 k-points) to 2.4 min (72 atoms, 3×3×3 k-mesh) on 16 vCPUs (AMD EPYC), summing to 18 min.", "UppASD, classical Heisenberg Monte Carlo temperature scan with the model's ground state (8 spins and 40 couplings per cell, supercells of some thousands of spins): 43 s on 16 vCPUs (Intel Xeon).", "Together these used 5.0 vCPU-hours."]}}